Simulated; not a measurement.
{"formula": "TiFeRuGe", "space_group": "F-43m", "property": "vacancy", "of": {"defect": "Fe vacancy", "charge": 0}, "method": {"name": "r²SCAN supercell, relaxed in a fixed cell", "program": "dft", "known_error": "In 25 pure metals the vacancy's energy was 0.3 eV from the measured one on average and up to 1.1 eV off, and five vacancies other than O's in compounds with a gap were 0.2 to 1.1 eV too low; no alloy or metallic compound was checked, and of magnetic compounds only two oxides, whose O vacancies were 0.3 and 0.9 eV too high."}, "notes": ["It is in a supercell of 64 atoms that repeats every 10.2 Å.", "This functional tends to spread holes that may really be localised, with a distortion and a deep level, and no starting structure was made to localise a single one.", "Only the neutral defect was calculated, though in a crystal with a gap a charged one may cost less.", "The remaining notes are on the crystal's structure and ground state.", "r²SCAN puts the magnetic metals Cr, Fe and Co too low in energy beside many of their compounds, so one that has been made can seem unstable, most of all where that element is among its competing phases.", "In an intermetallic compound, boride, carbide or silicide of a transition metal, the gap in r²SCAN can be too wide as well as too narrow."], "caution": "Some of these results are doubtful; see the notes after them.", "structure": {"cell": {"a": 5.907}, "sites": [["Ti", "4a", 0, 0, 0], ["Fe", "4c", 0.25, 0.25, 0.25], ["Ru", "4d", 0.75, 0.75, 0.75], ["Ge", "4b", 0.5, 0.5, 0.5]], "relaxed_in": "r²SCAN", "starting_structure": "a calculated one from the Open Quantum Materials Database"}, "values": {"formation_energy_with_its_atom_put_in_its_element_eV": 0.03, "the_same_with_no_atom_moved_eV": 0.39, "element_as": "ferromagnetic bcc Fe (space group Im-3m)", "change_of_net_moment_muB": 0.0}, "ground_state": {"method": "r²SCAN", "program": "dft", "energy_above_hull_meV_per_atom": 84, "magnetic_order": "none"}, "notes_on_the_results": {"notes": ["Relaxing moves the nearest atoms: 4 Ti by 0.09 Å inwards; 4 Ge by 0.03 Å inwards; 6 Ru by 0.03 Å outwards.", "The crystal's gap in r²SCAN is 0.40 eV, and the vacancy leaves 2.0 holes in the valence band or near it. Electrons or holes crowd the band of so small a cell, and an estimate of that, 0.72 eV, has been taken off the energy. Even so, the vacancy's energy can lie 0.5 eV from a lone one's.", "A learned potential (PET-OMat) gave DFT its first guess, and found no other low minimum by pushing the atoms around this vacancy.", "The crystal lies above a mixture that has elemental Fe, so Fe's chemical potential in it may be above the element's, which would raise the energy by as much."]}, "run_times": {"this_property": ["The learned potential PET-OMat, relaxations of a supercell with a vacancy (63 atoms, 1 defect position): 22 s on 16 vCPUs (Intel Xeon).", "r²SCAN relaxation in a fixed cell, 2 runs (3×3×3 k-mesh): 22 s (64 atoms, 4 steps) and 36 s (63 atoms, 5 steps) on 16 vCPUs.", "r²SCAN single point, 3 runs (63 atoms): from 38 s (4×4×4 k-mesh) to 46 s (3×3×3 k-mesh, spin-polarised) on 16 vCPUs, summing to 2.1 min.", "r²SCAN single point, 2 runs: 7 s (4 atoms, 432 k-points) and 1.8 min (63 atoms, 3×3×3 k-mesh) on 4 vCPUs (Intel Xeon).", "Together these used 63 vCPU-minutes.", "Its runs, timed or not, include those on the perfect crystal, but not any shared ones behind its element's energy."]}}